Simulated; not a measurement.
{"formula": "Cr2CoPt8", "space_group": "C2/m", "property": "Bader charges", "method": {"name": "r²SCAN, with Bader's analysis of the density", "program": "our DFT code", "known_error": "In our tests on over 100 crystals, our DFT code's and VASP's mean charges of an element differed by 0.01 e in the median, and by about 0.3 e at most, in perchlorates, where our DFT code's match a calculation with all the electrons."}, "notes": ["Sites are numbered by element in the order of the structure's list, and are given only where an element's atoms differ by 0.05 e or more.", "A Bader charge is not an oxidation state: in a salt it's usually smaller, and in an alloy it also counts how the atoms share the space.", "Our own script averages the atoms' charges, and gives any maximum of the density on a bond between two like atoms of a non-metal or metalloid to those atoms.", "Electrons between the atoms, as in an electride, count as an atom's unless the density has a maximum there.", "The values leave out spin–orbit coupling.", "The remaining notes are on the crystal's structure and ground state.", "r²SCAN puts the magnetic metals Cr, Fe and Co too low in energy beside many of their compounds, so one that has been made can seem unstable, most of all where that element is among its competing phases.", "r²SCAN can give a metal moments that are too large, or that the real one lacks, and can choose the wrong order."], "values": {"mean_charges_e": {"Cr": 1.12, "Co": 0.75, "Pt": -0.37}, "charges_of_unlike_sites_e": {"Pt1": -0.43, "Pt2": -0.35, "Pt3": -0.43, "Pt4": -0.28}, "mean_basin_volumes_Å3": {"Cr": 9.6, "Co": 10.0, "Pt": 16.6}}, "structure": {"cell": {"a": 13.957, "b": 3.906, "c": 6.176, "beta": 106.14}, "sites": [["Cr", "4i", 0.2746, 0, 0.3606], ["Co", "2a", 0, 0, 0], ["Pt", "4i", 0.0964, 0, 0.451], ["Pt", "4i", 0.1807, 0, 0.9198], ["Pt", "4i", 0.3608, 0, 0.8095], ["Pt", "4i", 0.4532, 0, 0.272]], "relaxed_in": "r²SCAN", "starting_structure": "a calculated one from the Alexandria database"}, "ground_state": {"method": "r²SCAN", "program": "our DFT code", "energy_above_hull_meV_per_atom": 46, "magnetic_order": "antiferromagnetic"}, "run_times": {"this_property": ["Our DFT code, r²SCAN single point with Bader charges (22 atoms, 294 k-points, spin-polarised): 69 s on 16 vCPUs (AMD EPYC)."]}}